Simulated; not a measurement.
{"film": "amorphous InGaZnO₄ of low density (5.53 g/cm³)", "defect": "one added H", "method": "Plane-wave PAW DFT in VASP 6.6.1, with the potentials In_d, Ga_d_GW, Zn, O and H, at 450 eV, in a periodic amorphous cell of about 72 metal atoms, made self-consistent at the one k-point (¼, ¼, ¼). Each run begins with a rough one in PBEsol, which in a charged cell gives a BRMIX warning, as it starts from neutral atoms. Every run is a single point at a structure that r²SCAN relaxed in our DFT code, in a cell that a learned potential had quenched. A defect's structure is a minimum from a search about one site. It needn't be the lowest there, nor its charge the stable one. The cell has one defect for about 100 O, and a uniform background cancels any charge. Its O are matched to the perfect film's by the least movement, which also names any vacant site, and a distance from the defect is from the nearest of that site and its H. The O K edge is the absorption of X-rays by one O's 1s electron, in the dipole approximation, as the mean of three polarisations. The cell is made self-consistent, without spin, with a whole 1s electron or half of one taken from that O and from the cell, in the meta-GGA r²SCAN or LAK. With that density held, the empty levels are found at four special k-points. A line's energy is its level, plus the cost in total energy of the whole hole in the same functional, plus one constant for each method, which puts crystalline ZnO's highest peak at 537.6 eV, the median of seven published spectra, which span 1.1 eV. Lines are Gaussians, 1 eV wide at half height, and there are no vibrations or excitations of a second electron. Everything is for 528 to 548 eV. The edge is where the cross-section first reaches 0.25 Mb, the mean energy is weighted by it, and a peak is a maximum that stands out by 3% of the highest. An initial-state shift is the depth of r²SCAN's 1s level with no hole, less the mean in the perfect cell. For that, the levels of the half of the atoms that lie furthest from the defect are aligned with the perfect cell's. The O is the hydroxyl's, or at a vacancy the one within 4 Å whose level the vacancy changes most, up or down. It's compared with the O at the same site of the perfect film. A film's spectrum would be the mean over all its O. The initial-state shifts aren't corrected for the charged defect's periodic images or background. In, Ga and Zn count as bonded to O within 2.65, 2.35 and 2.5 Å, and to H within 2.45, 2.2 and 2.25, and H to O within 1.3.", "film's_making": "The film is modelled by 8 cubic, periodic and stoichiometric cells of 168 atoms, with no surface and no hydrogen of their own. A learned potential cooled each from a melt, at 10 K/ps from 1,900 to 700 K, in a swollen box that it then released, which left it less dense, with wider voids. r²SCAN relaxed the cells to zero pressure, though a cube keeps a shear stress of about 1 GPa, and aged them: it put a vacancy (neutral, and +2) or a proton at each O, or a hydride beside each metal atom, relaxed, undid that and relaxed again, and kept any form that was over 0.04 eV lower with no O–O or metal–metal bond. A wider search can still find lower ones. A sputtered or ALD film isn't made so, and its structure may differ.", "known_errors": "At three sites in r²SCAN with a whole hole, a 3×3×3 mesh in place of the four k-points changed the cross-section by 1% on average, and moved the edge and peaks by at most 0.1 eV, though a faint peak can come or go. No larger cell was tried, and no second code has repeated a spectrum.", "lab_check": "Six measured peaks of crystalline β-Ga₂O₃, In₂O₃ and Mg(OH)₂ were compared with our nearest ones. On the scale that we had fixed beforehand, from the highest peaks of ZnO and MgO, r²SCAN's with a whole hole were 1.0 eV off on average, or 30% of the peaks' spacing, which misses our bar of 15%. That matched different peaks of MgO, so after seeing the spectra we set the scale here on ZnO alone. On it the miss is 0.5 eV (15%) with a whole hole in either functional, which is no fresh test. Half a hole does as well on the oxides, but gives no separate first peak in the hydroxide. The heights weren't checked, and we found no measured spectrum of a film like these or of a defect.", "series": "O K edges: added H atoms in amorphous InGaZnO₄ of low density (5.53 g/cm³)", "cell": {"name": "cell 8, site 127", "atoms_with_no_defect": "In24 Ga24 Zn24 O96", "side_Å": 13.19, "film's_density_g/cm³": 5.53}, "charge": "+1", "hydrogen_is": "a hydroxyl", "atoms_within_4_Å_of_the_defect_or_described_below,_by_their_numbers_in_this_cell,_xyz_in_Å": "H 168: 0.00 0.00 0.00; O 82: -0.66 -0.53 0.50; O 138: 1.20 1.59 0.15; O 79: -0.12 -0.42 -2.09; In 13: -2.18 0.96 0.98; In 19: -1.89 -1.19 -1.32; In 14: 0.80 -1.68 1.93; O 159: 2.08 -1.74 0.30; Ga 35: 1.01 1.67 2.01; O 158: -1.60 2.19 -0.71; Ga 40: 0.18 2.67 -0.95; In 10: 1.92 -1.19 -1.75; O 149: -0.82 1.83 2.34; O 152: 1.58 0.14 2.79; O 127: -3.48 -0.23 -0.22; O 151: -1.16 -1.92 2.78; Ga 33: 0.14 0.68 -3.54; Zn 50: 3.17 1.74 -0.02; O 108: -1.63 -3.23 -0.53; O 77: 3.27 0.51 -1.64; O 105: 0.71 2.36 -2.76; O 166: 1.27 -3.25 -1.91", "about_this_form": ["The film doesn't go back once this defect is undone, so its changes include a lasting rearrangement."], "O": "atom 82", "is": "a hydroxyl's O", "neighbours_(and_how_many_O_each_metal_has)": "In at 2.18 Å (5 O), In at 2.30 Å (5 O), In at 2.35 Å (6 O); H at 0.977 Å", "from_the_defect_Å": 0.98, "in_the_perfect_film": "In at 2.15 Å (5 O), In at 2.21 Å (5 O), In at 2.28 Å (5 O), In at 2.28 Å (5 O)", "moved_from_there_Å": 0.22, "initial-state_shift_in_r²SCAN_eV": 0.94, "of_which_the_change_from_the_perfect_film_eV": 0.98, "absorption_in_the_perfect_film": {"cross-section_in_Mb_at_every_0.5_eV_from_528_eV": {"r²SCAN, whole hole": "0.00 0.00 0.00 0.00 0.00 0.03 0.11 0.36 0.69 0.84 0.90 0.82 0.69 0.66 0.63 0.66 0.75 0.82 0.79 0.76 0.76 0.74 0.62 0.47 0.41 0.39 0.38 0.37 0.40 0.44 0.47 0.44 0.42 0.44 0.40 0.35 0.33 0.30 0.30 0.32 0.33", "r²SCAN, half a hole": "0.00 0.00 0.00 0.00 0.02 0.07 0.22 0.44 0.62 0.80 0.96 0.87 0.75 0.75 0.71 0.72 0.87 0.98 0.97 0.95 0.99 0.92 0.73 0.60 0.57 0.54 0.49 0.48 0.51 0.55 0.54 0.51 0.52 0.50 0.44 0.41 0.37 0.35 0.38 0.39 0.38", "LAK, whole hole": "0.00 0.00 0.00 0.00 0.01 0.03 0.13 0.38 0.63 0.75 0.85 0.84 0.78 0.69 0.61 0.65 0.72 0.75 0.74 0.73 0.73 0.71 0.60 0.46 0.40 0.38 0.38 0.36 0.38 0.44 0.48 0.45 0.43 0.43 0.39 0.33 0.32 0.30 0.30 0.33 0.33"}, "peaks_in_eV_(and_Mb)": {"r²SCAN, whole hole": "533.0 (0.90), 536.6 (0.82), 543.0 (0.47)", "r²SCAN, half a hole": "533.0 (0.96), 536.6 (0.99), 538.0 (0.99), 542.6 (0.55)", "LAK, whole hole": "533.2 (0.86), 536.5 (0.75), 543.0 (0.48)"}, "edge_eV": {"r²SCAN, whole hole": 531.32, "r²SCAN, half a hole": 531.08, "LAK, whole hole": 531.27}, "mean_energy_eV": {"r²SCAN, whole hole": 538.27, "r²SCAN, half a hole": 538.42, "LAK, whole hole": 538.29}}, "absorption_with_the_defect": {"cross-section_in_Mb_at_every_0.5_eV_from_528_eV": {"r²SCAN, whole hole": "0.00 0.00 0.00 0.00 0.00 0.00 0.00 0.00 0.01 0.05 0.16 0.35 0.46 0.53 0.68 1.02 1.31 1.24 1.05 0.98 1.14 1.27 1.19 0.92 0.72 0.65 0.52 0.43 0.41 0.36 0.31 0.30 0.31 0.33 0.34 0.33 0.37 0.41 0.39 0.36 0.35", "r²SCAN, half a hole": "0.00 0.00 0.00 0.00 0.00 0.00 0.00 0.01 0.03 0.10 0.23 0.31 0.38 0.49 0.58 0.69 0.87 0.91 0.80 0.81 0.95 1.20 1.54 1.54 1.32 1.08 0.86 0.76 0.64 0.52 0.44 0.41 0.42 0.40 0.38 0.40 0.45 0.45 0.42 0.40 0.39", "LAK, whole hole": "0.00 0.00 0.00 0.00 0.00 0.00 0.00 0.00 0.01 0.04 0.13 0.29 0.39 0.48 0.68 1.09 1.41 1.30 1.05 0.93 1.06 1.20 1.16 0.91 0.71 0.65 0.54 0.44 0.41 0.36 0.30 0.29 0.30 0.33 0.34 0.33 0.37 0.41 0.39 0.36 0.34"}, "peaks_in_eV_(and_Mb)": {"r²SCAN, whole hole": "536.1 (1.32), 538.6 (1.28), 546.6 (0.41)", "r²SCAN, half a hole": "536.3 (0.92), 539.2 (1.59), 546.3 (0.46)", "LAK, whole hole": "536.1 (1.42), 538.6 (1.22), 546.6 (0.41)"}, "edge_eV": {"r²SCAN, whole hole": 533.24, "r²SCAN, half a hole": 533.1, "LAK, whole hole": 533.38}, "mean_energy_eV": {"r²SCAN, whole hole": 539.2, "r²SCAN, half a hole": 539.81, "LAK, whole hole": 539.23}}, "change_from_the_perfect_film_eV": {"edge": {"r²SCAN, whole hole": 1.91, "r²SCAN, half a hole": 2.02, "LAK, whole hole": 2.1}, "mean energy": {"r²SCAN, whole hole": 0.93, "r²SCAN, half a hole": 1.39, "LAK, whole hole": 0.94}}, "run_times": ["r²SCAN ground state, with core levels and field gradients, in VASP, 2 runs (168 to 169 atoms): 906 to 925 s each on 16 vCPUs (AMD EPYC).", "r²SCAN single point with a core hole, and its absorption at that density, in VASP, 2 runs (168 to 169 atoms): 2,138 to 2,701 s each on 16 vCPUs (Intel Xeon).", "r²SCAN single point with half a core hole, and its absorption at that density, in VASP, 2 runs (168 to 169 atoms): 2,138 to 2,541 s each on 16 vCPUs (Intel Xeon).", "LAK single point with a core hole, and its absorption at that density, in VASP, 2 runs (168 to 169 atoms): 3,189 to 3,647 s each on 16 vCPUs (AMD EPYC).", "LAK ground state, with core levels and field gradients, in VASP, 2 runs (168 to 169 atoms): 1,001 to 1,311 s each on 16 vCPUs (AMD EPYC, Intel Xeon)."]}